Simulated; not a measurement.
{"formula": "YbTc2O8", "space_group": "P-3m1", "property": "band gap", "method": {"name": "HSE06, without phonons or spin–orbit coupling", "program": "dft", "known_error": "In our tests on two compounds of divalent ytterbium, HSE06's gap without spin–orbit coupling was 0.3 and 0.85 eV narrower than the measured one."}, "notes": ["HSE06 with spin–orbit coupling isn't set up here for magnets.", "Spin–orbit coupling, which is left out, splits a partly filled f shell, and may change this gap markedly.", "The remaining notes are on the crystal's structure and ground state.", "r²SCAN binds trivalent Yb too weakly, by about 0.6 eV for each Yb atom beyond its usual error, and divalent YbCl₂ by 0.4, in our tests against measurement. It also puts Yb's filled 4f levels too high, which narrows the gap of a compound of divalent Yb or closes it.", "r²SCAN+rVV10 can give a metal moments that are too large, or that the real one lacks, and can choose the wrong order."], "caution": "Some of these results are doubtful; see the notes after them.", "values": {"band_gap_eV": 0.71, "gap_type": "direct", "valence_top_at": "A", "conduction_bottom_at": "A", "least_direct_gap_eV": 0.71, "band_gap_with_spin_orbit_eV": null}, "structure": {"cell": {"a": 6.162, "c": 4.964}, "sites": [["Yb", "1a", 0, 0, 0], ["Tc", "2d", "1/3", "2/3", 0.3467], ["O", "2d", "1/3", "2/3", 0.6878], ["O", "6i", 0.1786, 0.8214, 0.2407]], "relaxed_in": "r²SCAN+rVV10", "starting_structure": "a calculated one from the Open Quantum Materials Database"}, "ground_state": {"method": "r²SCAN+rVV10", "program": "dft", "energy_above_hull_meV_per_atom": 0, "band_gap_eV": 0.0, "band_gap_with_spin_orbit_eV": 0.0, "magnetic_order": "ferrimagnetic", "kind_of_order_is_decided_in_this_method": false}, "notes_on_the_results": {"notes": ["HSE06 loses the moments that r²SCAN+rVV10 has, so its result is for a state without any.", "The valence bands are as high at M, to within 0.01 eV.", "The structure was relaxed as a metal's, since r²SCAN+rVV10 leaves it no gap.", "The remaining notes are on the crystal's structure and ground state.", "The crystal's relaxation began in space group P-3 with 11 atoms in the primitive cell, and ended within 0.03 Å of the higher symmetry of space group P-3m1.", "The magnetic order is undecided, since the lowest states are too close to rank with confidence.", "With an open 4f shell on Yb, the crystal may really have a gap: in our tests r²SCAN left none in NaYbS₂, to which HSE06 gave 2.2 eV.", "Spin–orbit coupling takes the ground state's density of states at the Fermi level from 0.36 to 0.54 per eV per atom. So large a change may come from a sharp peak, and is then unreliable.", "Spin–orbit coupling takes the ground state's largest spin moment from 0.39 to 0.27 μB."]}, "run_times": {"this_property": ["HSE06 single point with band energies, 2 runs (11 atoms, 150 k-points, spin-polarised): 5.5 min (bands at 4 k-points) and 6.5 min (bands at 6 k-points) on 16 vCPUs (Intel Xeon).", "PBEsol+U single point, 2 runs (11 atoms, 18 k-points, spin-polarised): 20 to 46 s each on 4 vCPUs (Intel Xeon).", "HSE06 single point (11 atoms, 150 k-points, spin-polarised): 4.5 min on 16 vCPUs (Intel Xeon).", "Together these used 4.5 vCPU-hours."]}}